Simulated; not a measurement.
{"formula": "Pb2NiPaS5", "space_group": "Cmc2_1", "property": "electric field gradients and quadrupole couplings", "method": {"name": "r²SCAN", "program": "our DFT code", "known_error": "In our tests on 74 crystals, none a known magnet or with a U, 83 quadrupole couplings lay typically 10% from the measured ones, but small ones can be far off, and in four salts with nearly degenerate d orbitals Fe's Mössbauer splittings were mostly 1.6 to 3 times too large."}, "notes": ["The gradients are for atoms at rest. Vzz is the tensor's principal value of largest size. A coupling is the size of eQVzz/h, for the isotope's tabulated quadrupole moment Q (Stone, IAEA, INDC(NDS)-0833, 2021). A site's number counts its element's sites in the structure's order.", "Spin–orbit coupling is left out, which can move the gradients at and beside Pb and Pa. In our tests it moved some heavy elements' by next to nothing, and Bi's in Bi₂Se₃ by over half.", "The gradient at Ni is less sure than the known error says. In our repeats of gradients over 0.3 × 10²¹ V/m² that passed our other checks, our DFT code's and VASP's sizes differed by over a quarter at 17 of 48 sites of Ni and 12 of 44 of Ir, against 4% of all others.", "We haven't compared a gradient at Pb1 and Pb2 with measurement, so the known error doesn't cover it.", "The gradients are those of the magnetic state, whose order, uneven filling of the orbitals or slight distortion can give a site a gradient or an asymmetry that the structure's symmetry forbids. Where it makes a site's atoms differ, the largest is given. An NQR line leaves out the hyperfine field of that order, which would split it.", "The remaining notes are on the crystal's structure and ground state.", "Few compounds of Pa have been made, so a missing competing phase is likelier than usual.", "r²SCAN's large moments can open a gap in a chalcogenide or pnictide of Fe, Co or Ni that is really a metal, as FeSe is, though a real gap may also be over twice as wide.", "r²SCAN can choose the wrong magnetic order, or give one to a crystal that really has none."], "caution": "The crystal's structure or ground state is in some doubt; see the notes after the results.", "structure": {"cell": {"a": 4.022, "b": 17.026, "c": 12.48}, "sites": [["Pb", "4a", 0, 0.0877, 0], ["Pb", "4a", 0, 0.1165, 0.3308], ["Ni", "4a", 0, 0.4363, 0.2314], ["Pa", "4a", 0, 0.1945, 0.65], ["S", "4a", 0, 0.0379, 0.6519], ["S", "4a", 0, 0.2977, 0.009], ["S", "4a", 0, 0.3075, 0.289], ["S", "4a", 0, 0.3505, 0.6636], ["S", "4a", 0, 0.5, 0.8903]], "relaxed_in": "r²SCAN", "starting_structure": "a calculated one from the Alexandria database"}, "values": {"sites": {"Pb1": {"Vzz_1e21_V_per_m2": 8.67, "asymmetry": 0.29}, "Pb2": {"Vzz_1e21_V_per_m2": 21.0, "asymmetry": 0.21}, "Ni": {"Vzz_1e21_V_per_m2": 14.5, "asymmetry": 0.33, "isotope": "61Ni", "quadrupole_coupling_size_MHz": 56.8, "highest_NQR_line_MHz": 28.9}, "Pa": {"Vzz_1e21_V_per_m2": null}, "S1": {"Vzz_1e21_V_per_m2": -3.52, "asymmetry": 0.16, "Vzz_axis": "at 88° to its shortest bond (to Ni)", "isotope": "33S", "quadrupole_coupling_size_MHz": 5.91, "highest_NQR_line_MHz": 2.97}, "S2": {"Vzz_1e21_V_per_m2": 0.92, "asymmetry": 0.19, "Vzz_axis": "at 59° to its shortest bond (to Pa)", "isotope": "33S", "quadrupole_coupling_size_MHz": 1.55, "highest_NQR_line_MHz": 0.78}, "S3": {"Vzz_1e21_V_per_m2": 4.95, "asymmetry": 0.09, "Vzz_axis": "towards a neighbouring Ni", "isotope": "33S", "quadrupole_coupling_size_MHz": 8.3, "highest_NQR_line_MHz": 4.16}, "S4": {"Vzz_1e21_V_per_m2": -4.1, "asymmetry": 0.24, "Vzz_axis": "towards a neighbouring Pa", "isotope": "33S", "quadrupole_coupling_size_MHz": 6.89, "highest_NQR_line_MHz": 3.48}, "S5": {"Vzz_1e21_V_per_m2": -1.65, "asymmetry": 0.31, "Vzz_axis": "at 16° to its shortest bond (to Ni)", "isotope": "33S", "quadrupole_coupling_size_MHz": 2.77, "highest_NQR_line_MHz": 1.4}}}, "ground_state": {"method": "r²SCAN", "program": "our DFT code", "energy_above_hull_meV_per_atom": 20, "magnetic_order": "antiferromagnetic"}, "notes_on_the_results": {"notes": ["In 10²¹ V/m², Vzz comes out as +26.3 (asymmetry 0.37) at Pa. That isn't given as a value, since the f shell may be partly filled, and this calculation can't be relied on for which of its orbitals are filled.", "By Löwdin's projections, S1's p orbital along the axis of Vzz holds 1.57 electrons, and the two across it 1.55 each on average; S3's p orbital along the axis of Vzz holds 1.48 electrons, and the two across it 1.52 each on average; S4's p orbital along the axis of Vzz holds 1.56 electrons, and the two across it 1.52 each on average. These counts move charge from anions to cations, so they compare only between sites with like neighbours, and to about 0.03 electron. In our tests an imbalance of under 0.2 electron followed the gradient poorly.", "The remaining notes are on the crystal's structure and ground state.", "The ground state's band edges weren't searched for again with spin–orbit coupling, so its gap with that may be too wide."]}, "run_times": {"this_property": ["Our DFT code, r²SCAN single point with electric field gradients (36 atoms, 90 k-points, spin-polarised): 13 min on 16 vCPUs (Intel Xeon).", "Our DFT code, r²SCAN single point (36 atoms, 90 k-points, spin-polarised): 12 min on 16 vCPUs (Intel Xeon).", "Together these used 6.7 vCPU-hours."]}}